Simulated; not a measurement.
{"formula": "HfRhPtZn", "space_group": "F-43m", "property": "plasma frequency and Fermi velocity", "method": {"name": "r²SCAN", "program": "The DFT code and BoltzTraP2 26.3.1", "known_error": "In our tests on 28 metals, its plasma frequencies missed the measured ones by 13% in the median and were mostly too high, most of all in the magnets Fe and FeSn, at 1.7 and 2.6 times the measured."}, "notes": ["BoltzTraP2 interpolated the bands from 120 irreducible k-points. The sums over the Fermi surface are at 300 K, without spin–orbit coupling. The plasma frequency is Drude's, unscreened. All electrons are taken to have one mean free path λ, which isn't calculated. Correlations that make electrons heavier are left out."], "values": {"plasma_frequency_eV": 5.63, "rms_fermi_velocity_1e5_m_per_s": 5.35, "resistivity_times_mean_free_path_1e-16_ohm_m2": 9.16}, "structure": {"cell": {"a": 6.308}, "sites": [["Hf", "4a", 0, 0, 0], ["Rh", "4c", 0.25, 0.25, 0.25], ["Pt", "4d", 0.75, 0.75, 0.75], ["Zn", "4b", 0.5, 0.5, 0.5]], "relaxed_in": "r²SCAN", "starting_structure": "a calculated one from the Alexandria database"}, "ground_state": {"method": "r²SCAN", "program": "dft", "energy_above_hull_meV_per_atom": 66, "magnetic_order": "none"}, "notes_on_the_results": {"notes": ["On their own k-mesh, these sums have 0.67 states per eV and atom at the Fermi level."]}, "run_times": {"this_property": ["r²SCAN single point with band energies, 3 runs (4 atoms, 9×9×9 k-mesh): from 10 s (bands at 56 k-points) to 21 s (bands at 320 k-points) on 4 vCPUs (Intel Xeon), summing to 44 s.", "BoltzTraP2, band interpolation and Boltzmann transport, 2 runs (4 atoms, 3 bands): 9 s (56 irreducible k-points) and 9 s (120 irreducible k-points) on 4 vCPUs (Intel Xeon).", "Together these used 4.1 vCPU-minutes."]}}